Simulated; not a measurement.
{"formula": "MoSe6ICl6", "space_group": "P-1", "property": "electric field gradients and quadrupole couplings", "method": {"name": "r²SCAN+U+rVV10 (U = 2.7 eV on Mo)", "program": "dft", "known_error": "In our tests on 74 crystals, none a known magnet or with a U, 83 quadrupole couplings lay typically 10% from the measured ones, but small ones can be far off, and in four salts with nearly degenerate d orbitals Fe's Mössbauer splittings were mostly 1.6 to 3 times too large."}, "notes": ["The gradients are for atoms at rest. Vzz is the tensor's principal value of largest size. A coupling is the size of eQVzz/h, for the isotope's tabulated quadrupole moment Q (Stone, IAEA, INDC(NDS)-0833, 2021). A site's number counts its element's sites in the structure's order.", "Spin–orbit coupling is left out, which can move the gradients at and beside I. In our tests it moved some heavy elements' by next to nothing, and Bi's in Bi₂Se₃ by over half.", "The gradients are those of the magnetic state, whose order, uneven filling of the orbitals or slight distortion can give a site a gradient or an asymmetry that the structure's symmetry forbids. Where it makes a site's atoms differ, the largest is given. An NQR line leaves out the hyperfine field of that order, which would split it.", "The remaining notes are on the crystal's structure and ground state.", "r²SCAN+U+rVV10 can choose the wrong magnetic order, or give one to a crystal that really has none."], "caution": "The crystal's structure or ground state is in some doubt; see the notes after the results.", "structure": {"cell": {"a": 6.631, "b": 7.371, "c": 7.972, "alpha": 92.79, "beta": 98.57, "gamma": 94.92}, "sites": [["Mo", "1a", 0, 0, 0], ["Se", "2i", 0.3511, 0.7242, 0.6246], ["Se", "2i", 0.4323, 0.4798, 0.2252], ["Se", "2i", 0.4817, 0.2456, 0.6216], ["I", "1g", 0, 0.5, 0.5], ["Cl", "2i", 0.0934, 0.0164, 0.2963], ["Cl", "2i", 0.1297, 0.7161, 0.981], ["Cl", "2i", 0.3216, 0.1441, 0.9682]], "relaxed_in": "r²SCAN+U+rVV10 (U = 2.7 eV on Mo)", "starting_structure": "a guess, made by putting other elements into another crystal's structure, and relaxing or resizing it with learned potentials"}, "values": {"sites": {"Mo": {"Vzz_1e21_V_per_m2": 13.2, "asymmetry": 0.4, "isotope": "95Mo", "quadrupole_coupling_size_MHz": 7.03, "highest_NQR_line_MHz": 2.05}, "Se1": {"Vzz_1e21_V_per_m2": -31.3, "asymmetry": 0.17}, "Se2": {"Vzz_1e21_V_per_m2": -67.0, "asymmetry": 0.26}, "Se3": {"Vzz_1e21_V_per_m2": -60.7, "asymmetry": 0.39}, "I": {"Vzz_1e21_V_per_m2": 140, "asymmetry": 0.01, "isotope": "127I", "quadrupole_coupling_size_MHz": 2326, "highest_NQR_line_MHz": 698}, "Cl1": {"Vzz_1e21_V_per_m2": 10.7, "asymmetry": 0.71, "Vzz_axis": "towards a neighbouring Mo", "isotope": "35Cl", "quadrupole_coupling_size_MHz": 21.2, "highest_NQR_line_MHz": 11.5}, "Cl2": {"Vzz_1e21_V_per_m2": 10.4, "asymmetry": 0.24, "Vzz_axis": "towards a neighbouring Mo", "isotope": "35Cl", "quadrupole_coupling_size_MHz": 20.6, "highest_NQR_line_MHz": 10.4}, "Cl3": {"Vzz_1e21_V_per_m2": 10.9, "asymmetry": 0.32, "Vzz_axis": "towards a neighbouring Mo", "isotope": "35Cl", "quadrupole_coupling_size_MHz": 21.6, "highest_NQR_line_MHz": 11.0}}}, "ground_state": {"method": "r²SCAN+U+rVV10", "program": "dft", "energy_above_hull_meV_per_atom": 47, "magnetic_order": "ferromagnetic", "kind_of_order_is_decided_in_this_method": false}, "notes_on_the_results": {"notes": ["By Löwdin's projections, Cl1's p orbital along the axis of Vzz holds 1.68 electrons, and the two across it 1.85 each on average; Cl2's p orbital along the axis of Vzz holds 1.67 electrons, and the two across it 1.84 each on average; Cl3's p orbital along the axis of Vzz holds 1.67 electrons, and the two across it 1.85 each on average. These counts move charge from anions to cations, so they compare only between sites with like neighbours, and to about 0.03 electron. In our tests an imbalance of under 0.2 electron followed the gradient poorly.", "The remaining notes are on the crystal's structure and ground state.", "The magnetic order is undecided, since the lowest states are too close to rank with confidence.", "The gap depends on the order: in r²SCAN+U+rVV10 and on the same k-points, another state, with opposed spins and no net moment, has a gap that is 0.07 eV wider.", "The electrons with a U may settle in several states, and this is the lowest that a search found in this cell.", "The gap in r²SCAN+U+rVV10 may be too narrow, but a U on Mo or W can also open a gap in a crystal that is really a metal."]}, "run_times": {"this_property": ["r²SCAN+U+rVV10 single point with electric field gradients (14 atoms, 120 k-points, spin-polarised): 69 s on 16 vCPUs (Intel Xeon).", "r²SCAN+U+rVV10 single point (14 atoms, 120 k-points, spin-polarised): 39 s on 16 vCPUs (AMD EPYC).", "Together these used 29 vCPU-minutes."]}}